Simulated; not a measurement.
{"formula": "C4H3BF2LiNO4", "space_group": "Pnma", "property": "relaxed structure and formation energy", "method": {"name": "r²SCAN+rVV10", "program": "dft", "known_error": "On molecular and organic crystals with hydrogen in our tests, none with a Hubbard U, it put 14 formation energies 0.1 eV per atom below their measured enthalpies, and made volumes 5% too small, on average. Its competing phases and elements may have used any of our builds. Put on one zero, their energies agreed within 0.13 meV per atom in nine of ten, but about one magnetic run in fifty ended in another state."}, "notes": ["A learned potential took the relaxation's first steps, and DFT finished it. No distortion of lower symmetry was looked for, except any that an order of spins or orbitals brings, so the crystal may be unstable against one.", "The hull is built from a list of measured and predicted phases of these elements, in the same method. Most of those were relaxed by a learned potential and then loosely by DFT, which in a few left the potential's cell as it was.", "An organic compound can lie far above the hull and still keep, since its bonds change only over high barriers.", "The groups are judged by their atoms' distances, and leave out bonds to metals.", "A label such as C1 counts that element's sites, in the structure's order.", "Our list of phases has no other structure of this formula, so none was compared.", "The gap in r²SCAN+rVV10 is typically 20 to 30% too narrow, by our tests."], "structure": {"cell": {"a": 7.944, "b": 6.077, "c": 14.473}, "sites": [["Li", "4c", 0.0383, 0.25, 0.0291], ["B", "4c", 0.0824, 0.25, 0.6923], ["C", "4c", 0.1027, 0.25, 0.4158], ["C", "4c", 0.4224, 0.25, 0.0755], ["C", "8d", 0.0653, 0.1246, 0.8413], ["O", "8d", 0.0558, 0.0181, 0.9124], ["O", "8d", 0.0759, 0.0541, 0.7573], ["N", "4c", 0.2785, 0.25, 0.0664], ["H", "4c", 0.1378, 0.25, 0.3429], ["H", "8d", 0.1538, 0.1037, 0.4491], ["F", "4c", 0.2298, 0.25, 0.6436], ["F", "4c", 0.4426, 0.25, 0.8635]], "relaxed_in": "r²SCAN+rVV10", "before_relaxation": {"source": "a measured one from the Crystallography Open Database", "space_group": "Pnma", "cell": {"a": 8.033, "b": 6.172, "c": 14.879}, "sites": [["Li", "4c", 0.0423, 0.25, 0.0303], ["B", "4c", 0.0655, 0.25, 0.6988], ["C", "4c", 0.104, 0.25, 0.4124], ["C", "4c", 0.4246, 0.25, 0.0736], ["C", "8d", 0.052, 0.1264, 0.8439], ["O", "8d", 0.0448, 0.0215, 0.913], ["O", "8d", 0.0607, 0.0573, 0.762], ["N", "4c", 0.2847, 0.25, 0.0611], ["H", "4c", 0.121, 0.25, 0.3477], ["H", "8d", 0.1488, 0.122, 0.4376], ["F", "4c", 0.2096, 0.25, 0.6507], ["F", "4c", 0.4272, 0.25, 0.8545]]}}, "values": {"formation_energy_eV_per_atom": -1.281, "energy_above_hull_meV_per_atom": 183, "cohesive_energy_eV_per_atom": 5.26, "band_gap_eV": 4.32, "gap_is_direct": false, "least_direct_gap_eV": 4.38, "density_g_per_cm3": 1.76, "volume_Å3_per_atom": 10.92, "magnetic_order": "none", "covalent_groups_of_non_metals_per_formula_unit": {"C2BF2O4": 1, "C2H3N": 1}, "dimensions_of_bonding": 1, "is_polar": false, "nearest_neighbours_Å": {"C–H": 1.09, "C–N": 1.15, "C–O": 1.22, "B–F": 1.37, "Li–O": 1.98}, "neighbours": {"Li": "4 O (2 at 1.98 and 2 at 2.20 Å) and 1 N at 1.98 Å [LiO₄N square pyramid]", "B": "2 F at 1.37 Å (113° apart) and 2 O at 1.52 Å", "C1": "3 H at 1.09 Å and 1 C at 1.44 Å", "C2": "1 N at 1.15 Å and 1 C at 1.44 Å (N–C–C 179°)", "C3": "2 O at 1.22 and 1.29 Å (129° apart) and 1 C at 1.52 Å", "O1": "1 C at 1.22 Å and 2 Li at 1.98 and 2.20 Å", "O2": "1 C at 1.29 Å and 1 B at 1.52 Å (C–O–B 109°)", "N": "1 C at 1.15 Å and 1 Li at 1.98 Å", "H1 and H2": "1 C at 1.09 Å", "F1 and F2": "1 B at 1.37 Å"}, "shortest_distances_of_other_pairs_Å": {"Li–Li": 3.21}, "lowest_mixture_of_other_formulas": [{"formula": "(NH4)2B6O9F2", "space_group": "P2_1/c", "share_of_atoms": 0.23, "formation_energy_eV_per_atom": -1.89}, {"formula": "CO2", "space_group": "Pa-3", "share_of_atoms": 0.179, "formation_energy_eV_per_atom": -1.384, "structure_is_from": "the Materials Project"}, {"formula": "C", "share_of_atoms": 0.156}, {"formula": "LiF", "space_group": "Fm-3m", "share_of_atoms": 0.125, "formation_energy_eV_per_atom": -3.201, "structure_is_from": "the Materials Project"}, {"formula": "NH4BF4", "space_group": "Pnma", "share_of_atoms": 0.114, "formation_energy_eV_per_atom": -1.911, "structure_is_from": "the Materials Project"}, {"formula": "NH4HCO3", "space_group": "Pccn", "share_of_atoms": 0.099, "formation_energy_eV_per_atom": -0.965, "structure_is_from": "the Materials Project"}, {"formula": "C3H3O3N3", "space_group": "C2/c", "share_of_atoms": 0.097, "formation_energy_eV_per_atom": -0.711, "structure_is_from": "the Materials Project"}], "energy_above_that_mixture_meV_per_atom": 183}, "measured": ["Measured at 110 K: a = 8.033 Å, b = 6.172 Å and c = 14.879 Å (Han et al., The Journal of Physical Chemistry C, 2013; COD 1511785). The relaxed volume is 5.3% smaller. In the measured cell, the relaxed fractional coordinates put every atom within 0.21 Å of its measured place.", "Measured: volume 11.53 Å³/atom (110 K, diffraction)."], "notes_on_the_results": {"notes": ["Its volume ends 5% smaller than in the measured structure from which it began. The calculation leaves out thermal and zero-point expansion.", "Through its 4 O and 1 N, Li shares edges with 2 Li. Through its 2 O and 2 F, B shares no corner. That count leaves out C.", "The strongest bonds, judged by their lengths, form chains, and the shortest contact between those is O–H at 2.48 Å. Between atoms other than H it is C–F at 2.78 Å.", "The formation energy is relative to bcc Li, α-rhombohedral B, graphite, O₂ molecules, N₂ molecules, H₂ molecules and F₂ molecules.", "The relaxed crystal is itself among the listed phases, and the Materials Project or the COD lists a sample in its space group.", "No moments survive from a start with parallel spins.", "The band gap is indirect, from a point near k = (0.38, 0.49, 0.06) to the zone-boundary point k = (0.5, 0, 0). The least direct gap lies at a point near k = (0.42, 0.46, 0.02). Here k is in the reciprocal axes of the conventional cell."]}, "run_times": {"relaxation_and_ground_state": ["The learned potential PET-MAD, first guess at the structure, which DFT may not use (64 atoms): 25 s on 4 vCPUs (AMD EPYC).", "r²SCAN+rVV10 single point (64 atoms, 18 k-points, spin-polarised): 16 s on 16 vCPUs (AMD EPYC).", "r²SCAN+rVV10 relaxation, 2 runs (64 atoms): 21 s (60 k-points, 2 steps) and 41 s (18 k-points, 13 steps) on 16 vCPUs (AMD EPYC).", "r²SCAN+rVV10 single point with band energies, 3 runs (64 atoms, 18 k-points): from 14 s (bands at 19 k-points) to 19 s (bands at 38 k-points) on 16 vCPUs (AMD EPYC), summing to 51 s.", "Together these used 36 vCPU-minutes."]}}